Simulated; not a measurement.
{"formula": "PmLuSe3", "space_group": "Cmcm", "property": "refractive index and optical absorption", "method": {"name": "r²SCAN+rVV10 by independent particles, moved to HSE06's gap, without excitons, local fields, phonons or spin–orbit coupling", "program": "our DFT code", "known_error": "We have no test with 4f electrons held in the core, and in our tests on 54 other crystals with direct gaps over 1.2 eV, it missed the refractive index measured below the gap by 3% on average."}, "notes": ["The 4f electrons of Pm are held in the core, so every transition from or to them is missing, and the real crystal can absorb light below these onsets.", "The onsets share the error of HSE06's gap. In our tests on six semiconductors with 4f electrons in the core, HSE06's gap was narrower than the measured one, mostly an edge of absorption, by 0.35 eV on average and by up to 0.6.", "Coordinates of k are in the reciprocal axes of the conventional cell.", "The remaining notes are on the crystal's structure and ground state.", "Pm is calculated as trivalent, with its 4f electrons held in the core, so their moment and levels are left out. Its PAW file is pslibrary's, regenerated with an added f projector that was set by agreement with VASP."], "caution": "Some of these results are doubtful; see the notes after them.", "values": {"refractive_index_at_long_wavelengths": 2.76, "electronic_permittivity": 7.6, "refractive_index_at_589_nm": 3.12, "refractive_index_at_589_nm_by_polarisation": {"along a": 3.25, "along b": 3.08, "along c": 3.02}, "birefringence_at_long_wavelengths": 0.096, "birefringence_at_589_nm": 0.227, "abbe_number": null, "onset_of_direct_absorption_at_1_per_μm_eV": 2.14, "onset_above_band_gap_eV": 1.06, "onset_of_direct_absorption_at_10_per_μm_eV": 2.91, "direct_absorption_at_589_nm_per_μm": 0.47, "efficiency_of_an_ideal_solar_cell_0.5_μm_thick_by_direct_absorption_percent": 9.1}, "structure": {"cell": {"a": 3.978, "b": 12.975, "c": 9.867}, "sites": [["Pm", "4c", 0, 0.2515, 0.25], ["Lu", "4a", 0, 0, 0], ["Se", "4c", 0, 0.9131, 0.25], ["Se", "8f", 0, 0.3562, 0.5632]], "relaxed_in": "r²SCAN+rVV10", "starting_structure": "a guess, made by putting other elements into another crystal's structure, and relaxing or resizing it with learned potentials"}, "ground_state": {"method": "r²SCAN+rVV10", "program": "our DFT code", "energy_above_hull_meV_per_atom": 0, "magnetic_order_without_4f_moments": "none"}, "notes_on_the_results": {"notes": ["Every transition is moved up by 0.41 eV, which makes the least direct gap 1.56 eV, as in HSE06. The band gap in HSE06 is 1.08 eV, and without phonons nothing is absorbed between the two.", "The transition across r²SCAN+rVV10's least direct gap, at a point near k = (0, 0.67, 0), is forbidden or nearly so: its Kane energy 2|p|²/m is under 0.01 eV. The first transition at that point whose mean Kane energy is 1 eV or more lies 0.66 eV higher.", "Direct absorption that is under 1 per μm, but can still matter in a thick piece, begins at the least direct gap of 1.56 eV.", "The polarisations' onsets lie close together: their spread, from where one reaches 1 per μm to where all do, is 0.01 eV.", "Up to 9 eV, the mean ε₂, smoothed by 0.1 eV, has peaks of 13 at 4.8 eV and 12 at 5.6 eV.", "Light of 589 nm lies above the direct gap, so the index there is the real part of a complex one, which we haven't tested and which can change fast with the wavelength. The mean index rises by 0.2052 from 656 to 486 nm, for an Abbe number of 10.3, which doesn't count, since the crystal absorbs at or near those wavelengths.", "Sunlight (AM1.5G) offers 44.6 mA/cm² above the band gap of 1.08 eV, of which a film 500 nm thick on a mirror, with no reflection at its front, absorbs 13.1 by direct transitions. With only the radiative loss of a perfect absorber with that gap, a film's efficiency would be 9.1%. With so indirect a gap a real film also absorbs with a phonon's help, as silicon does, and could be far more efficient.", "The remaining notes are on the crystal's structure and ground state.", "Learned potentials relaxed some other structures of this formula and put them higher, and DFT didn't calculate them, so one may still be lower.", "At its size, the gap in r²SCAN+rVV10 is typically 20 to 40% too narrow, by our tests, and can be under half the real one."]}, "run_times": {"this_property": ["Our DFT code, HSE06 single point with band energies (10 atoms, 81 k-points, bands at 3 k-points): 3.5 min on 16 vCPUs (Intel Xeon).", "Our DFT code, r²SCAN+rVV10 single point with independent-particle optics (10 atoms, 144 k-points, 151 bands, k·p interpolation between the k-points): 3.0 min on 4 vCPUs (Intel Xeon).", "Our DFT code, r²SCAN+rVV10 single point with independent-particle optics (10 atoms, 144 k-points, 1 k-point for the optics, 36 empty bands): 97 s on 4 vCPUs (Intel Xeon).", "Together these used 74 vCPU-minutes."]}}